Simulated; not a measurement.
{"formula": "RbGd2AgS4", "space_group": "Cmcm", "property": "magnetic ground state among collinear orders", "method": {"name": "r²SCAN+rVV10", "program": "dft", "known_error": "On compounds whose moments are Gd's in our tests, it told rightly whether a magnet has a net moment or is an antiferromagnet in 74 of 88, and gave a net moment to 14 of the 68 antiferromagnets. Its competing phases and elements may have used any of our builds. Put on one zero, their energies agreed within 0.13 meV per atom in nine of ten, but about one magnetic run in fifty ended in another state."}, "notes": ["The moments are spins alone, and a site's is that within a sphere whose radius is about 0.4 of its atom's shortest bond.", "The gap in r²SCAN+rVV10 is typically 20 to 30% too narrow, by our tests."], "caution": "Some of these results are doubtful; see the notes after them.", "structure": {"cell": {"a": 4.083, "b": 13.677, "c": 14.185}, "sites": [["Rb", "4c", 0, 0.1149, 0.25], ["Ag", "4c", 0, 0.8352, 0.25], ["Gd", "8f", 0, 0.368, 0.0642], ["S", "4a", 0, 0, 0], ["S", "4c", 0, 0.4387, 0.25], ["S", "8f", 0, 0.2627, 0.6018]], "relaxed_in": "r²SCAN+rVV10", "starting_structure": "a calculated one, made by putting other elements into a structure from the Materials Project or the Crystallography Open Database and relaxing it with the learned potential PET-OMat"}, "values": {"magnetic_order": "antiferromagnetic", "kind_of_order_is_decided_in_this_method": true, "net_moment_μB_per_formula_unit": 0.0, "site_moments_μB": {"Gd": [6.96, -6.96]}, "list_of_orders": [{"order": "the ground state's order (spins opposed in all of the Gd–Gd pairs at 4.05 Å, none at 4.08 Å, all at 4.23 Å, all at 5.27 Å and all at 5.75 Å)", "energy_meV_per_magnetic_atom": -3.6}, {"order": "spins opposed in all of the Gd–Gd pairs at 4.05 Å, none at 4.08 Å, all at 4.23 Å, none at 5.27 Å and all at 5.75 Å", "energy_meV_per_magnetic_atom": -3.5}, {"order": "spins opposed in none of the Gd–Gd pairs at 4.05 Å, all at 4.08 Å, half at 4.23 Å, all at 5.27 Å and all at 5.75 Å", "energy_meV_per_magnetic_atom": -3.0}, {"order": "spins opposed in none of the Gd–Gd pairs at 4.05 Å, all at 4.08 Å, half at 4.23 Å, none at 5.27 Å and all at 5.75 Å", "energy_meV_per_magnetic_atom": -3.0}, {"order": "parallel spins", "energy_meV_per_magnetic_atom": 0}]}, "ground_state": {"method": "r²SCAN+rVV10", "program": "dft", "energy_above_hull_meV_per_atom": 13}, "notes_on_the_results": {"notes": ["By their coarse meshes of k-points, the list's energies can be several meV off.", "Spins are opposed in all of the Gd–Gd pairs at 4.05 Å and in none at 4.08 Å. The spins form alternating (001) layers, 1.8 to 5.3 Å apart. The pairs that S bridges at over 140° are Gd–S–Gd at 5.75 Å (180°), all opposed.", "This is the lowest state found from 13 collinear starts. The list's distances and energies, per Gd, are from rougher runs with fewer k-points, on the structure relaxed from parallel spins. With the full k-points, and relaxed only where that promised a gain, this state lies 3.6 meV per Gd below parallel spins. Relaxing this order promised next to no gain, so its structure is the one to which the parallel start relaxed. The list leaves out further states, from −2.3 up."]}}